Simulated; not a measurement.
{"formula": "V3B2", "space_group": "P4/mbm", "property": "dilute substitutional solute", "of": {"solute": "Al"}, "method": {"name": "r²SCAN supercell, relaxed in a fixed cell and corrected for its strain", "program": "dft", "known_error": "In pure non-magnetic metals, plain r²SCAN missed 22 measured heats of solution by 0.13 eV on average and up to 0.5, 32 changes of volume by 0.6 Å³ and up to 3.8, with transition metals' the worst, and 18 bindings with a vacancy by 0.07 eV and up to 0.2, and all three heats at saturation were 0.3 to 0.7 eV too high; no compound was checked."}, "notes": ["One atom of Al took the place of one of V or B in a supercell of 80 atoms that repeats every 10.1 Å, and the atoms were relaxed in the fixed cell. Each of three unlike sites was calculated.", "An element's sites are numbered in the order in which the structure lists them."], "values": {"replaces": "V", "site": ["V", "2a", 0, 0, 0], "heat_of_solution_from_its_element_eV": 0.24, "chemical_potential_of_the_replaced_atom_for_that_heat_from_its_element_eV": -0.31, "heat_of_solution_at_saturation_eV": 0.58, "change_of_volume_Å3_per_solute_atom": 0.7}, "structure": {"cell": {"a": 5.701, "c": 3.007}, "sites": [["V", "2a", 0, 0, 0], ["V", "4h", 0.1783, 0.6783, 0.5], ["B", "4g", 0.3892, 0.8892, 0]], "relaxed_in": "r²SCAN", "starting_structure": "a measured one from the Crystallography Open Database"}, "ground_state": {"method": "r²SCAN", "program": "dft", "energy_above_hull_meV_per_atom": 0, "magnetic_order": "none"}, "notes_on_the_results": {"notes": ["Its heat of solution on V1 is 0.24 eV, counted from fcc Al (space group Fm-3m). That is for the growth of the host that favours the solute most, with a chemical potential, counted from the element at 0 K, of −0.31 eV for V, in equilibrium with solid VB from the Materials Project. The heat would be 1.59 eV on B and 1.96 eV on V2, in the growth that favours each. So those differences needn't be site preferences. The Al prefers the site of V1 to that of B by 1.82 eV where the host is grown poorest in V, and the site of V1 to that of B by 1.04 eV where it is poorest in B. At saturation the heat on V1 is 0.58 eV, with chemical potentials, counted from the elements at 0 K, of −0.35 eV for Al and −0.31 eV for V, in equilibrium with solid VB from the Materials Project and solid VAl₃ from the Materials Project. The higher the heat at saturation, the less dissolves.", "With the Al on V1, relaxing moves the nearest atoms: 4 B by 0.02 Å outwards; 8 V by 0.04 Å outwards. The Al stays on the site, and as nearest neighbours has 4 B at 2.32 Å and 8 V at 2.62 Å. By the cell's stress and the host's bulk modulus, each atom of Al would swell the crystal by 0.7 Å³, or 7% of a mean atom's volume. This state has no moments, and no run started with one on the solute.", "On B the Al would change the volume by +10.5 Å³, and has 1 B at 2.01 Å and 8 V at 2.35 to 2.39 Å. On V2 it would change the volume by +1.6 Å³, and has 6 B at 2.30 Å and 4 V at 2.60 Å.", "No site between the atoms was calculated. Each cell was relaxed again after the Al had been pushed 0.3 Å off its place, so that no symmetry could hold it. That gained no more than 0.02 eV. A lower form may still have been missed. Zero-point motion and the entropy of vibrations are left out."]}, "run_times": {"this_property": ["Choice of a supercell: 3 s on 16 vCPUs (AMD EPYC).", "r²SCAN single point, 3 runs (10 atoms, 1,536 k-points): 16 to 19 s each on 4 vCPUs (AMD EPYC), summing to 54 s.", "r²SCAN single point, 6 runs (80 atoms): from 46 s (3×3×3 k-mesh, spin-polarised) to 2.8 min (192 k-points) on 16 vCPUs (AMD EPYC), summing to 8.8 min.", "r²SCAN relaxation in a fixed cell, 9 runs (80 atoms, 3×3×3 k-mesh): from 22 s (4 steps) to 93 s (5 steps) on 16 vCPUs (AMD EPYC), summing to 8.6 min.", "Together these used 4.7 vCPU-hours.", "Its runs, timed or not, include those on the perfect crystal, but not any shared ones behind its elements' energies and its competing phases."]}}